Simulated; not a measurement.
{"material": "amorphous SiO₂/largely crystalline HfO₂ with an oxide layer of 50% Hg and 50% Ta", "family": "dipole layers between amorphous silica and largely crystalline hafnia", "design": {"dopant": "Hg", "codopant": "Ta", "share": 50}, "added_cations_1e14_per_cm2": {"Hg": 3.63, "Ta": 3.63}, "method": "Learned potentials made this structure. NEP89 quenched the two films, and PET-MAD relaxed them, and then, with every mass set to 25 u, melted the middle of the stack at 5000 K, held it at 3200 K for 4.5 ps, cooled it to 1400 K in 9 ps and then to 100 K, and relaxed it. r²SCAN at 500 eV (PAW, Γ point, dipole correction) then relaxed it for up to 12 steps, towards 0.12 eV/Å. Atoms tagged 0 stayed where the potentials put them, and those tagged 2 moved as one body. The undoped stacks' and crystalline oxides' values were calculated beforehand in the DFT code, with the same PAW files. A threshold shift is the vacuum step of a blank, which is the same stack with a layer of HfO₂, less this stack's.", "check_against_measurements": "This method missed its check: for six elements, differences between mean shifts were 0.32 V off, where 0.25 was allowed and predicting no change gives 0.44. That supports a large change's direction, and not its size. The other quantities are unchecked. No measured shift was compared for Hg.", "limits": "There is no silicon channel, gate metal or fixed charge, and the layer was put at the interface by hand. The potentials have no explicit long-range electrostatics. PET-MAD's energies favour large dipoles more than r²SCAN's do, so it probably exaggerates differences between layers. The slab's free faces can set its gap. The melt's height is fixed by an assumed volume for each oxide, which the added thickness mostly repeats.", "note": "This is one small glass. Its step scatters from glass to glass by 0.6 to 1.2 V, depending on the layer, so only the mean of many is a prediction. A state's shares are as the DFT code divides it among the atoms, and another division would give other shares.", "zero_of_the_shifts": "The blank only adds HfO₂ to HfO₂, which should shift nothing, yet its vacuum step lies 0.26 ± 0.05 V from that of the stack with no layer, for an unknown cause. So the zero of these shifts is unsure by about that much, and those from the blank were mostly more negative than the measured ones.", "r2SCAN": {"vacuum_step_hafnia_less_silica_eV": -0.93, "slab_gap_eV": 2.672, "highest_filled_state_shares": {"O": 0.94, "Si": 0.0, "Hf": 0.05, "Hg": 0.0, "Ta": 0.0}, "lowest_empty_state_shares": {"O": 0.49, "Si": 0.0, "Hf": 0.04, "Hg": 0.39, "Ta": 0.08}, "threshold_shift_V": -0.421, "largest_force_left_eV_per_angstrom": 0.487, "dopants": {"Hg": {"effective_coordination_number": 3.01, "oxygen_bond_angstrom": 2.106, "share_of_its_oxygens_on_Si": 0.08, "share_of_its_oxygens_on_Hf": 0.62}, "Ta": {"effective_coordination_number": 4.37, "oxygen_bond_angstrom": 1.908, "share_of_its_oxygens_on_Si": 0.12, "share_of_its_oxygens_on_Hf": 0.59}}, "Si_O_Si_bridges": 45, "oxygens_on_one_Si": 6, "O_O_bonds": 0}, "structure_from_the_learned_potentials": {"cell_angstrom": [10.5, 10.5, 29.0], "elements": "O O O O Si O O Si O Si O Si O O O O O Si Si O O Si Si Si O Si O O O Si O O O Si Si O O O Si O Si O O Si O Si O O Si O O O O O Si O O O O O O Si O Si Si O O O Si O O Si O O Hf O O O O O Hf O Hf Hf O O O Hf Hf O Hf Hf O O Hf Hf O O O O O O O O O Hf O O Hf Hf O O O O O O O Hf O O O Hf Hf Hf O Hf Hf O O O Hf O O O Hf O O O Hf O Hf O Hf O Hg O Hg Ta O O O O O O Ta Ta Hg Ta O O Hg O O O O O", "tags": "1110101011001110101010100111111101010000011100000000000110011100111100011122121222121121222221111111221212212122121121211121112222122112211121221111111111111111111111", "positions_angstrom": [[4.001, 3.483, 13.237], [7.986, 8.18, 9.699], [9.622, 1.88, 11.913], [5.884, 2.443, 5.411], [0.619, 1.616, 11.4], [0.564, 1.267, 5.326], [7.299, 2.627, 12.464], [8.22, 1.629, 8.211], [8.967, 5.889, 8.936], [4.32, 4.282, 11.844], [4.979, 0.571, 7.177], [3.121, 4.092, 7.594], [7.044, 7.618, 11.929], [0.635, 9.075, 9.864], [1.391, 8.055, 12.289], [8.508, 2.124, 5.172], [9.383, 9.088, 11.827], [9.2, 8.319, 5.788], [1.718, 8.338, 8.91], [8.0, 7.351, 5.182], [5.535, 0.747, 9.834], [5.835, 0.018, 8.43], [8.46, 7.885, 11.232], [1.862, 1.843, 8.688], [3.276, 1.653, 5.542], [4.478, 7.987, 8.91], [8.175, 1.957, 9.793], [3.16, 4.828, 9.014], [2.949, 5.139, 11.483], [2.115, 5.405, 10.106], [8.674, 4.207, 10.956], [1.833, 6.88, 9.589], [7.012, 6.582, 7.459], [9.592, 5.359, 10.323], [3.934, 6.487, 6.081], [3.201, 8.963, 9.154], [9.583, 1.3, 7.408], [5.411, 6.386, 5.387], [4.66, 1.943, 6.361], [0.157, 7.94, 5.139], [6.974, 6.236, 5.858], [1.054, 0.122, 11.905], [3.141, 1.675, 9.626], [8.39, 2.657, 11.23], [1.915, 0.639, 7.597], [9.534, 1.0, 5.805], [1.792, 3.168, 7.726], [2.84, 7.321, 5.222], [8.152, 7.243, 8.42], [7.395, 0.229, 8.023], [2.162, 9.77, 5.336], [4.149, 7.168, 7.523], [7.429, 4.682, 5.54], [3.195, 5.057, 6.306], [1.643, 8.293, 5.719], [4.868, 7.292, 10.353], [5.842, 4.3, 14.783], [9.048, 9.944, 5.537], [7.467, 2.858, 7.453], [9.468, 6.616, 11.34], [4.825, 3.159, 10.8], [5.551, 6.98, 11.834], [4.41, 3.12, 7.45], [1.981, 0.748, 5.951], [4.409, 1.598, 10.611], [0.649, 1.796, 9.78], [5.709, 8.929, 8.514], [1.619, 2.511, 12.28], [7.337, 3.072, 5.845], [9.196, 7.953, 7.391], [1.437, 8.235, 7.316], [0.52, 9.127, 11.514], [3.946, 8.634, 20.176], [0.619, 8.584, 20.054], [2.213, 0.541, 23.433], [0.461, 6.939, 23.857], [4.059, 0.61, 19.411], [2.217, 9.787, 21.849], [8.052, 5.342, 17.895], [5.714, 9.795, 21.845], [9.212, 0.542, 23.431], [5.714, 7.268, 22.046], [9.063, 4.549, 19.618], [5.713, 0.544, 23.429], [7.446, 8.659, 20.238], [0.2, 5.77, 19.365], [5.713, 2.018, 22.04], [8.611, 5.832, 16.046], [7.465, 8.381, 22.329], [7.464, 4.499, 23.802], [5.713, 5.794, 23.434], [0.465, 3.127, 22.331], [3.965, 4.498, 23.806], [0.382, 3.366, 20.254], [7.311, 7.272, 18.642], [0.428, 1.99, 18.621], [1.837, 0.707, 17.659], [7.514, 5.911, 20.2], [2.549, 6.222, 18.461], [5.411, 6.225, 18.728], [0.464, 4.497, 23.802], [9.214, 7.263, 22.036], [0.576, 0.614, 20.081], [7.467, 6.941, 23.856], [9.752, 0.332, 17.91], [7.464, 3.131, 22.328], [2.214, 7.26, 22.043], [2.374, 8.707, 18.048], [3.962, 8.379, 22.333], [0.654, 7.338, 18.051], [7.464, 9.749, 23.804], [0.462, 9.746, 23.8], [7.346, 3.324, 20.139], [2.214, 2.01, 22.041], [3.987, 3.853, 20.145], [2.378, 10.452, 14.662], [3.962, 6.94, 23.861], [5.875, 4.641, 19.847], [9.215, 2.013, 22.041], [5.532, 5.35, 11.936], [7.464, 6.404, 14.366], [2.022, 4.652, 19.633], [3.963, 3.13, 22.331], [2.851, 1.521, 13.447], [2.963, 2.485, 15.244], [2.25, 9.918, 19.671], [2.213, 5.79, 23.434], [5.713, 4.546, 21.847], [3.963, 1.69, 23.857], [3.965, 9.748, 23.806], [4.073, 7.565, 18.022], [7.462, 1.692, 23.854], [9.211, 9.79, 21.846], [2.884, 5.543, 15.014], [5.766, 9.991, 19.781], [9.214, 4.54, 21.845], [0.464, 1.688, 23.86], [4.664, 7.445, 16.107], [9.332, 9.799, 19.604], [7.444, 0.519, 19.369], [9.213, 5.793, 23.428], [9.219, 8.102, 18.446], [0.464, 8.376, 22.328], [2.216, 4.539, 21.85], [4.107, 2.185, 18.113], [10.416, 6.24, 16.537], [8.543, 10.195, 14.867], [6.16, 7.629, 14.901], [4.943, 7.483, 13.263], [9.325, 3.091, 18.191], [7.078, 1.823, 15.477], [0.618, 4.776, 10.243], [4.528, 3.875, 17.058], [0.599, 8.656, 16.265], [7.264, 3.217, 14.305], [3.946, 4.067, 15.27], [7.695, 1.634, 17.549], [1.125, 10.369, 16.068], [1.923, 3.311, 18.236], [8.737, 4.068, 14.944], [2.144, 6.911, 13.73], [10.226, 0.733, 15.151], [5.776, 8.772, 18.238], [4.105, 0.931, 12.046], [6.766, 9.354, 14.606], [7.344, 7.405, 16.565]]}, "structure_after_r2SCAN": {"cell_angstrom": [10.5, 10.5, 29.0], "elements": "O O O O Si O O Si O Si O Si O O O O O Si Si O O Si Si Si O Si O O O Si O O O Si Si O O O Si O Si O O Si O Si O O Si O O O O O Si O O O O O O Si O Si Si O O O Si O O Si O O Hf O O O O O Hf O Hf Hf O O O Hf Hf O Hf Hf O O Hf Hf O O O O O O O O O Hf O O Hf Hf O O O O O O O Hf O O O Hf Hf Hf O Hf Hf O O O Hf O O O Hf O O O Hf O Hf O Hf O Hg O Hg Ta O O O O O O Ta Ta Hg Ta O O Hg O O O O O", "tags": "1110101011001110101010100111111101010000011100000000000110011100111100011122121222121121222221111111221212212122121121211121112222122112211121221111111111111111111111", "positions_angstrom": [[4.367, 3.664, 13.233], [7.993, 8.253, 9.62], [9.645, 2.132, 11.932], [5.884, 2.443, 5.411], [0.629, 1.758, 11.441], [0.564, 1.267, 5.326], [7.099, 2.648, 12.189], [8.22, 1.629, 8.211], [9.012, 5.946, 8.952], [4.364, 4.389, 11.746], [4.979, 0.571, 7.177], [3.121, 4.092, 7.594], [6.807, 7.94, 11.695], [0.558, 9.153, 9.789], [1.24, 8.144, 12.169], [8.508, 2.124, 5.172], [9.257, 9.228, 11.743], [9.2, 8.319, 5.788], [1.675, 8.389, 8.904], [8.0, 7.351, 5.182], [5.547, 0.789, 9.825], [5.835, 0.018, 8.43], [8.323, 8.022, 11.189], [1.862, 1.843, 8.688], [3.276, 1.653, 5.542], [4.419, 8.02, 8.863], [8.244, 1.948, 9.776], [3.078, 4.845, 9.013], [2.974, 5.207, 11.479], [2.078, 5.468, 10.123], [8.564, 4.292, 10.888], [1.793, 6.934, 9.589], [7.012, 6.582, 7.459], [9.531, 5.46, 10.394], [3.934, 6.487, 6.081], [3.163, 9.009, 9.135], [9.583, 1.3, 7.408], [5.411, 6.386, 5.387], [4.66, 1.943, 6.361], [0.157, 7.94, 5.139], [6.974, 6.236, 5.858], [0.94, 0.219, 11.837], [3.143, 1.628, 9.613], [8.368, 2.733, 11.169], [1.915, 0.639, 7.597], [9.534, 1.0, 5.805], [1.792, 3.168, 7.726], [2.84, 7.321, 5.222], [8.152, 7.243, 8.42], [7.395, 0.229, 8.023], [2.162, 9.77, 5.336], [4.149, 7.168, 7.523], [7.429, 4.682, 5.54], [3.195, 5.057, 6.306], [1.643, 8.293, 5.719], [4.748, 7.179, 10.207], [5.67, 5.16, 14.792], [9.048, 9.944, 5.537], [7.467, 2.858, 7.453], [9.24, 6.696, 11.41], [4.752, 3.232, 10.71], [5.445, 7.084, 11.678], [4.41, 3.12, 7.45], [1.981, 0.748, 5.951], [4.407, 1.633, 10.6], [0.683, 1.932, 9.812], [5.679, 8.942, 8.542], [1.708, 2.573, 12.342], [7.337, 3.072, 5.845], [9.196, 7.953, 7.391], [1.437, 8.235, 7.316], [0.389, 9.259, 11.431], [3.249, 9.098, 19.563], [-0.022, 9.074, 19.497], [1.56, 1.028, 22.852], [-0.192, 7.426, 23.276], [3.411, 1.094, 19.151], [1.564, 10.275, 21.268], [7.216, 5.686, 17.447], [5.061, 10.282, 21.264], [8.56, 1.029, 22.85], [5.061, 7.755, 21.465], [8.384, 5.004, 19.078], [5.06, 1.032, 22.849], [6.796, 9.203, 19.689], [-0.464, 6.239, 18.89], [5.06, 2.505, 21.459], [7.91, 6.123, 15.59], [6.812, 8.869, 21.748], [6.811, 4.986, 23.221], [5.06, 6.281, 22.853], [-0.188, 3.614, 21.75], [3.312, 4.986, 23.225], [-0.244, 3.841, 19.668], [6.625, 7.742, 18.223], [-0.176, 2.504, 18.069], [1.324, 1.231, 17.31], [6.878, 6.379, 19.702], [1.878, 6.769, 17.946], [4.702, 6.847, 18.363], [-0.189, 4.984, 23.221], [8.561, 7.75, 21.455], [-0.138, 1.126, 19.556], [6.814, 7.429, 23.275], [9.357, 0.662, 17.272], [6.812, 3.618, 21.747], [1.561, 7.747, 21.462], [1.634, 9.287, 17.416], [3.31, 8.867, 21.752], [-0.047, 7.762, 17.531], [6.811, 10.236, 23.223], [-0.191, 10.234, 23.219], [6.712, 3.779, 19.579], [1.561, 2.497, 21.46], [3.313, 4.321, 19.6], [1.984, 10.826, 14.638], [3.309, 7.427, 23.28], [5.204, 5.071, 19.141], [8.562, 2.5, 21.461], [5.623, 5.439, 11.856], [7.185, 7.132, 13.951], [1.368, 5.175, 19.099], [3.31, 3.618, 21.75], [2.949, 1.654, 13.541], [3.264, 2.728, 15.229], [1.578, 10.447, 19.145], [1.56, 6.278, 22.854], [5.06, 5.033, 21.266], [3.31, 2.177, 23.276], [3.312, 10.236, 23.225], [3.394, 8.152, 17.562], [6.81, 2.179, 23.274], [8.558, 10.278, 21.265], [2.628, 5.658, 14.913], [5.16, 10.553, 19.231], [8.562, 5.027, 21.264], [-0.189, 2.176, 23.279], [4.045, 7.976, 15.638], [8.715, 10.271, 19.048], [6.895, 1.01, 18.748], [8.56, 6.28, 22.848], [8.553, 8.56, 17.946], [-0.188, 8.864, 21.747], [1.563, 5.026, 21.269], [3.271, 2.604, 17.707], [9.693, 6.503, 16.157], [7.99, 10.668, 14.393], [5.679, 8.152, 14.579], [4.603, 7.623, 12.943], [8.698, 3.529, 17.583], [6.324, 2.444, 15.026], [0.572, 4.905, 10.4], [4.494, 4.412, 17.136], [-0.107, 8.911, 15.711], [6.622, 3.715, 13.759], [3.959, 4.491, 15.319], [6.989, 2.175, 17.02], [0.476, 10.63, 15.835], [1.296, 3.869, 17.635], [8.162, 4.447, 14.341], [1.914, 7.058, 13.667], [9.807, 0.97, 14.601], [5.126, 9.349, 17.699], [4.127, 1.028, 12.068], [6.115, 9.936, 14.301], [6.678, 7.768, 16.196]]}, "run_times": ["melt and quench of 2 cells with the learned potential PET-MAD, 64 runs (166 atoms): 2,967 to 5,848 s each on 4 vCPUs (AMD EPYC, Intel Xeon).", "r²SCAN relaxation, 120 runs (166 atoms): 178 to 1,209 s each on 16 vCPUs (AMD EPYC, Intel Xeon).", "HSE06 single point, 3 runs (166 atoms): 631 to 930 s each on 16 vCPUs (AMD EPYC, Intel Xeon)."]}